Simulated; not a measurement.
{"formula": "Y2ZrInO", "space_group": "P4/mmm", "property": "magnetic moments under pressure", "method": {"name": "r²SCAN, from cells of slightly less and more volume with the shape and atoms relaxed, at 0 K", "program": "dft", "known_error": "In our tests of r²SCAN on three strongly magnetic metals, the net moment's fall with pressure was within 12% of the measured one in two of them, but three times too small in YFe₂, and in 29 crystals whose d ln m/d ln V was 1 or more, another meta-GGA found no magnetic order in half, and typically differed by a factor of two in the rest."}, "caution": "The crystal's structure or ground state is in some doubt; see the notes after the results.", "values": {"log_moment_slope_with_log_volume": 4.09, "hydrostatic_bulk_modulus_GPa": 91.9}, "structure": {"cell": {"a": 4.848, "c": 4.403}, "sites": [["Y", "2e", 0, 0.5, 0.5], ["Zr", "1a", 0, 0, 0], ["In", "1c", 0.5, 0.5, 0], ["O", "1b", 0, 0, 0.5]], "relaxed_in": "r²SCAN", "starting_structure": "a calculated one from the Alexandria database"}, "ground_state": {"method": "r²SCAN", "program": "dft", "energy_above_hull_meV_per_atom": 141, "magnetic_order": "antiferromagnetic"}, "notes_on_the_results": {"notes": ["With 2% less and more volume (steps of 0.02 in ln V), and the shape and atoms relaxed, in the same magnetic order, the pressure changes by +1.92 and −1.76 GPa, which is a bulk modulus of 91.9 GPa. Each 1% of volume changes a by 0.42% and c by 0.15%.", "The integral of the spin density's size, which is 0.16 μB per atom, changes by −8.60% when squeezed and by +7.76% when stretched, so d ln m/d ln V is 4.09.", "The remaining notes are on the crystal's structure and ground state.", "DFT often gives a metal weak moments that the real one lacks, so this one's may not be real."]}, "run_times": {"this_property": ["r²SCAN relaxation in a fixed cell, 5 runs (10 atoms, 400 k-points, spin-polarised, 1 step): 9 to 24 s each on 16 vCPUs, summing to 85 s."]}}